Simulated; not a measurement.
{"formula": "Al3O3N", "space_group": "Pnma", "property": "surface energy and band edges", "of": {"face": "(1 0 0)", "termination": "half a plane of Al2O2, with AlON at 1.41 Å beneath it as cut"}, "method": {"name": "r²SCAN on a slab, with HSE06 for the band edges that are marked so", "program": "dft", "known_error": "In our tests on ten faces, ionisation energies were on average 0.4 eV off in HSE06 and 0.8 in r²SCAN, and up to 1.1 and 1.7 too low (MgO), and seven faces' affinities 0.3 and 0.4 eV off on average, and up to 0.9 and 1.2; the surface energy is untested."}, "notes": ["The band edges are the crystal's own, and leave out the face's states in the gap.", "The cut leaves half of one plane on each side, and a face that ends in a whole plane can have very different values.", "The cut breaks 22.3 Al–O (1.83 to 1.96 Å) and 4.5 Al–N (1.90 Å) bonds per nm², for the two new faces together.", "The slab is bare and stoichiometric. A learned potential (PET-OMat) chose its cut and starting positions, from which r²SCAN relaxed it, with its middle held. A reconstruction may have been missed.", "The remaining notes are on the crystal's structure and ground state.", "The gap in r²SCAN is typically 20 to 30% too narrow, by our tests."], "caution": "Some of these results are doubtful; see the notes after them.", "values": {"surface_energy_J_per_m2": 2.52, "ionisation_energy_eV": 5.94, "electron_affinity_eV": 0.9, "ionisation_energy_hse06_eV": 6.55, "electron_affinity_hse06_eV": 0.66, "gap_at_face_eV": 2.29, "filled_surface_states_above_valence_top_eV": 1.07, "empty_surface_states_below_conduction_bottom_eV": 1.68, "tensile_surface_stress_averaged_over_directions_N_per_m": 0.6, "outer_atoms_move_out_from_slab_middle_A": {"Al": -0.3, "O": {"least": 0.03, "greatest": 0.16}}}, "structure": {"cell": {"a": 5.66, "b": 5.613, "c": 7.995}, "sites": [["Al", "4a", 0, 0, 0], ["Al", "4c", 0.007, 0.25, 0.3822], ["Al", "4c", 0.2499, 0.25, 0.7429], ["O", "4c", 0.2405, 0.25, 0.9876], ["O", "8d", 0.0017, 0.0134, 0.7539], ["N", "4c", 0.2729, 0.25, 0.5083]], "relaxed_in": "r²SCAN", "starting_structure": "a calculated one from the Alexandria database", "slab": {"atoms": 84, "thickness_A": 17.0, "surface_cell": {"a": 5.61, "b": 8.0, "gamma": 90.0}}}, "ground_state": {"method": "r²SCAN", "program": "dft", "energy_above_hull_meV_per_atom": 54, "magnetic_order": "none"}, "notes_on_the_results": {"notes": ["Relaxing forms new Al–O bonds of 1.81 Å in place of severed ones.", "It moves Al atoms by up to 1.4 Å, so the values are of a face that has rearranged, and may no longer end as it was cut.", "Another cut of this face gives 2.6 J/m²."]}, "run_times": {"this_property": ["The learned potential PET-OMat, first guess at the structure, which DFT may not use (28 atoms): 11 s on 4 vCPUs (AMD EPYC).", "The learned potential PET-OMat, screening and relaxations of candidate slabs, 3 runs (at most 128 atoms): from 2.9 min (1 face) to 11 min (12 faces) on 16 vCPUs (AMD EPYC), summing to 17 min.", "r²SCAN relaxation in a fixed cell, 8 runs (9 k-points, cell with vacuum): from 17 s (56 atoms, 5 steps) to 53 s (140 atoms, 5 steps) on 16 vCPUs (AMD EPYC), summing to 3.8 min.", "r²SCAN single point, 9 runs (cell with vacuum): from 15 s (84 atoms, 4 k-points) to 42 s (140 atoms, 9 k-points) on 16 vCPUs (AMD EPYC), summing to 3.5 min.", "r²SCAN single point, 6 runs: from 12 s (28 atoms, 60 k-points) to 33 s (56 atoms, 6 k-points, cell with vacuum) on 4 vCPUs (AMD EPYC), summing to 2.1 min.", "r²SCAN single point with band energies, 4 runs (cell with vacuum): from 49 s (84 atoms, 12 k-points, bands at 22 k-points) to 88 s (140 atoms, 9 k-points, bands at 16 k-points) on 16 vCPUs (AMD EPYC), summing to 4.2 min.", "r²SCAN single point with band energies, 2 runs (28 atoms, bands at 1 k-point): 8 s (24 k-points) and 9 s (36 k-points) on 4 vCPUs (AMD EPYC).", "HSE06 single point, 5 runs: from 14 s (28 atoms, 24 k-points) to 80 s (84 atoms, 4 k-points, cell with vacuum) on 16 vCPUs (AMD EPYC), summing to 4.2 min.", "Together these used 9.0 vCPU-hours.", "These runs were for 4 cuts of its faces together."]}}